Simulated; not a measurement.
{"material": "Al0.83Sc0.17N with Lu on 2.08% of the cation sites, stress-free", "wanted": "its permittivity, stiffness and piezoelectric constants", "series": ["Wurtzites with 1 Lu on cation sites, in a cell of 48 formula units, stress-free: the host changes", "Al0.83Sc0.17N with 1 X on cation sites, in a cell of 48 formula units, stress-free: the element X changes", "Al0.83Sc0.17N with n Lu on cation sites, in a cell of 48 formula units, stress-free: the number n changes"], "method": "Plane-wave PAW DFT in our DFT code, at 0 K, in a neutral periodic cell of 48 formula units, Al39Sc8LuN48, with a smooth cutoff centred at 570 eV (510 in HSE06). Structures were searched with the learned potential PET-MAD, and relaxed on the forces of r²SCAN+rVV10. The cations are in one fixed quasi-random arrangement. The cell's a and c are relaxed, and it keeps its hexagonal shape. Values in r²SCAN, PBEsol, LDA and HSE06 are each relaxed again in that functional, on its own lattice. Gaps are between the last filled and the first empty level on four k-points that include Γ, after a search for lower electronic states. Optical permittivities and Born charges are by perturbation theory, on k-points that our DFT code refines. The ions' harmonic response, the stiffness and the Berry phases are by finite differences on the k-point (¼, ¼, ¼), and in HSE06 on those four points.", "definitions": "Permittivities are relative and at fixed strain, stiffnesses are at fixed field, and piezoelectric constants are the proper ones. All are those of one domain, with no part from moving walls, hopping defects or a change of phase. Axis 3 is c, from a cation to the anion that it bonds along c, and the tensors are averaged about it. d33f = e33/C33 and e31f = e31 − e33·C13/C33 are a clamped film's, kt² = e33²/(e33² + ε₀·ε33·C33), and the sound speed is the longitudinal one at open circuit. The effective polar frequency is that at which one vibration with all the Born charges' strength would give the ions' part of the permittivity. The shifts are means along axis 3, for a field or a strain along it, and linearity is tested only there. Coordinations are Hoppe's effective ones.", "known_errors": ["Mean errors of r²SCAN+rVV10 against measurements at room temperature, with marks that were set beforehand: undoped wurtzites' stiffness, 5% on 15 values (mark 10%); undoped wurtzites' piezoelectric constants, 17% on 6 values (mark 20%); undoped wurtzites' static permittivity, 8% on 5 values (mark 15%); AlScN's stiffness, 5% on 14 values (mark 10%) and 8% on 6 changes with doping (mark 50%); AlScN's piezoelectric constants e, 10% on 11 values (mark 20%) and 22% on 2 changes with doping (mark 50%); AlScN's piezoelectric constants d, 13% on 7 values (mark 30%); d33 in wurtzite alloys other than AlScN, 57% on 4 values (mark 30%), which misses; their gain in d33, 37% on 6 changes with doping (mark 50%); AlN alloys' coupling, 36% on 7 values (mark 30%) and 65% on 2 changes with doping (mark 50%), which misses; AlN alloys' sound speed, 6% on 5 values (mark 7%) and 20% on 3 changes with doping (mark 50%); AlN alloys' static permittivity, 19% on 8 values (mark 20%); wurtzites' optical permittivity, 12% on 11 values (mark 10%) and 37% on 5 changes with doping (mark 50%), which misses.", "For AlN and its alloys alone, the sizes were off by these amounts: static permittivity −35 to +15% (9 values); constants e −13 to +24% (14 values); constants d −22 to +28% (9 values); coupling −4 to +94% (7 values); stiffness −16 to +14% (19 values); optical permittivity −6 to −3% (3 values).", "Most alloys' measured values are films' or resonators', and laboratories differ by up to about half, so that error may not all be the method's. Strained films, GaN's piezoelectric constants and hosts other than AlN, GaN and ZnO weren't checked against measurements.", "Against denser k-meshes, in three alloys, the semilocal permittivities, stiffnesses and e33 moved by 0.2% at most, and the shears' e by under 2%.", "In 8 polar cells VASP, along our DFT code's patterns of shifts, differed on average by 12.6% in the ions' part of ε33, 1.2% in e33 and 0.3% in C33.", "In 12 nitride alloys, the standard deviation between two or three quasi-random arrangements was 0 to 8% in e33, 1 to 12% in d33f and 0 to 5% in ε33."], "phases": {"wurtzite": {"static_permittivity_33": {"r²SCAN+rVV10": 10.96, "r²SCAN": 10.98, "PBEsol": 11.71, "LDA": 11.47, "HSE06": 10.88}, "static_permittivity_11": {"r²SCAN+rVV10": 8.72, "r²SCAN": 8.75, "PBEsol": 9.25, "LDA": 9.06, "HSE06": 8.6}, "optical_permittivity_33": {"r²SCAN+rVV10": 4.85, "r²SCAN": 4.83, "PBEsol": 5.3, "LDA": 5.22, "HSE06": 4.68}, "optical_permittivity_11": {"r²SCAN+rVV10": 4.66, "r²SCAN": 4.64, "PBEsol": 5.06, "LDA": 4.99, "HSE06": 4.49}, "e33_C_per_m2": {"r²SCAN+rVV10": 1.95, "r²SCAN": 1.88, "PBEsol": 2.04, "LDA": 2.14, "HSE06": 1.97}, "e31_C_per_m2": {"r²SCAN+rVV10": -0.68, "r²SCAN": -0.65, "PBEsol": -0.7, "LDA": -0.73, "HSE06": -0.67}, "e15_C_per_m2": {"r²SCAN+rVV10": -0.3, "r²SCAN": -0.29, "PBEsol": -0.32, "LDA": -0.33, "HSE06": -0.3}, "d33_pm_per_V": {"r²SCAN+rVV10": 10.7, "r²SCAN": 10.1, "PBEsol": 12.8, "LDA": 13.2, "HSE06": 10.9}, "d31_pm_per_V": {"r²SCAN+rVV10": -4.2, "r²SCAN": -3.9, "PBEsol": -5.0, "LDA": -5.1, "HSE06": -4.2}, "d15_pm_per_V": {"r²SCAN+rVV10": -2.9, "r²SCAN": -2.7, "PBEsol": -3.2, "LDA": -3.3, "HSE06": -2.8}, "d33f_pm_per_V": {"r²SCAN+rVV10": 6.96, "r²SCAN": 6.69, "PBEsol": 7.99, "LDA": 8.12, "HSE06": 7.09}, "e31f_C_per_m2": {"r²SCAN+rVV10": -1.56, "r²SCAN": -1.47, "PBEsol": -1.7, "LDA": -1.81, "HSE06": -1.57}, "thickness_coupling_kt2_percent": {"r²SCAN+rVV10": 12.3, "r²SCAN": 11.5, "PBEsol": 13.6, "LDA": 14.6, "HSE06": 12.6}, "C33_GPa": {"r²SCAN+rVV10": 280, "r²SCAN": 281, "PBEsol": 255, "LDA": 264, "HSE06": 278}, "C11_GPa": {"r²SCAN+rVV10": 344, "r²SCAN": 343, "PBEsol": 322, "LDA": 337, "HSE06": 345}, "C12_GPa": {"r²SCAN+rVV10": 145, "r²SCAN": 141, "PBEsol": 141, "LDA": 150, "HSE06": 144}, "C13_GPa": {"r²SCAN+rVV10": 126, "r²SCAN": 123, "PBEsol": 124, "LDA": 132, "HSE06": 127}, "C44_GPa": {"r²SCAN+rVV10": 106, "r²SCAN": 106, "PBEsol": 97, "LDA": 101, "HSE06": 107}, "sound_speed_along_c_km_per_s": {"r²SCAN+rVV10": 9.51, "r²SCAN": 9.51, "PBEsol": 9.16, "LDA": 9.25, "HSE06": 9.49}, "gap_eV": {"r²SCAN+rVV10": 4.24, "r²SCAN": 4.26, "PBEsol": 3.73, "LDA": 3.73, "HSE06": 5.12}, "lattice_constants_A": {"r²SCAN+rVV10": [3.19, 5.018], "r²SCAN": [3.194, 5.028], "PBEsol": [3.197, 5.016], "LDA": [3.173, 4.971], "HSE06": [3.192, 5.015]}, "what_explains_them_in_r²SCAN+rVV10": {"c_over_a": 1.573, "mean_u": 0.3868, "least_and_most_buckling_of_a_column_A": [0.36, 0.64], "volume_per_cation_site_A3": 22.11, "density_g_per_cm3": 3.535, "by_element": {"Al": {"coordination": 4.0, "bond_A": 1.901, "bader_charge_e": 2.5, "born_charge_11_33_e": [2.59, 2.73], "shift_against_N_pm_per_MV_per_cm": 0.23, "shift_against_N_pm_per_percent_of_strain": 0.94}, "Lu": {"coordination": 4.0, "bond_A": 2.118, "bader_charge_e": 1.91, "born_charge_11_33_e": [2.82, 2.93], "shift_against_N_pm_per_MV_per_cm": 0.25, "shift_against_N_pm_per_percent_of_strain": 1.9}, "Sc": {"coordination": 4.0, "bond_A": 2.063, "bader_charge_e": 1.88, "born_charge_11_33_e": [2.97, 3.2], "shift_against_N_pm_per_MV_per_cm": 0.38, "shift_against_N_pm_per_percent_of_strain": 2.29}, "N": {"coordination": 3.9, "bond_A": 1.92, "bader_charge_e": -2.38, "born_charge_11_33_e": [-2.66, -2.81]}}, "largest_shear_stress_that_the_held_shape_leaves_GPa": 0.2, "effective_polar_frequency_11_33_per_cm": [637, 550], "ions'_part_of_the_permittivity_33": {"linear": 6.1, "between fields of ±1 MV/cm": 6.1}, "with_the_ions_clamped": {"e33_C_per_m2": -0.5, "C33_GPa": 407}, "ions'_part_of_e33_C_per_m2": {"linear": 2.45, "between strains of ±0.5%": 2.45}}}}, "changes": {"from": "AlN with Sc on 16.7% of the cation sites, stress-free", "the wurtzite phase's static permittivity along c": {"r²SCAN+rVV10": 0.04, "r²SCAN": 0.04, "PBEsol": 0.05, "LDA": 0.06, "HSE06": 0.02, "methods_agree_on_the_sign": "too close to tell"}, "the wurtzite phase's e33, in C/m²": {"r²SCAN+rVV10": -0.04, "r²SCAN": -0.04, "PBEsol": -0.04, "LDA": -0.04, "HSE06": -0.04, "methods_agree_on_the_sign": "yes"}, "the wurtzite phase's d33 with its plane clamped, in pm/V": {"r²SCAN+rVV10": -0.02, "r²SCAN": -0.02, "PBEsol": 0.0, "LDA": 0.02, "HSE06": -0.02, "methods_agree_on_the_sign": "too close to tell"}, "the wurtzite phase's thickness coupling kt², in %": {"r²SCAN+rVV10": -0.3, "r²SCAN": -0.3, "PBEsol": -0.2, "LDA": -0.3, "HSE06": -0.3, "methods_agree_on_the_sign": "yes"}, "the wurtzite phase's C33, in GPa": {"r²SCAN+rVV10": -5, "r²SCAN": -6, "PBEsol": -5, "LDA": -5, "HSE06": -5, "methods_agree_on_the_sign": "yes"}}, "r²SCAN+rVV10_structure_of_the_wurtzite_phase": {"cell_A": [[9.571, 0.0, 0.0], [0.0, 11.051, 0.0], [0.0, 0.0, 10.035]], "fractional_positions": {"Al": "0.0020 0.0012 0.0010; 0.1656 0.2469 0.9997; 0.9996 0.1629 0.2500; 0.1629 0.4044 0.2491; 0.9955 0.0003 0.5008; 0.1607 0.2492 0.5009; 0.9986 0.1664 0.7505; 0.1636 0.4103 0.7527; 0.0038 0.4963 0.9933; 0.1659 0.7555 0.9959; 0.1636 0.9247 0.2486; 0.9963 0.4971 0.5111; 0.1597 0.7554 0.5086; 0.9976 0.6669 0.7520; 0.1618 0.9225 0.7537; 0.3307 0.0006 0.0027; 0.4996 0.2509 0.0028; 0.3330 0.1711 0.2484; 0.5031 0.4080 0.2511; 0.5042 0.2465 0.4983; 0.3316 0.1626 0.7520; 0.3307 0.4932 0.0084; 0.4985 0.7521 0.9973; 0.5030 0.9240 0.2522; 0.5075 0.7540 0.5055; 0.4998 0.9193 0.7499; 0.8339 0.2493 0.9973; 0.6673 0.1639 0.2537; 0.6721 0.9994 0.5031; 0.8341 0.2490 0.5041; 0.6681 0.1659 0.7479; 0.8358 0.4162 0.7533; 0.6643 0.4994 0.9975; 0.8363 0.7526 0.9941; 0.8334 0.9236 0.2530; 0.6741 0.5007 0.5060; 0.8335 0.7506 0.5101; 0.6725 0.6704 0.7527; 0.8387 0.9174 0.7489", "Lu": "0.0017 0.6686 0.2481", "Sc": "0.3318 0.0015 0.4919; 0.5013 0.4107 0.7454; 0.3346 0.6724 0.2402; 0.3295 0.4964 0.4844; 0.3317 0.6681 0.7469; 0.6679 0.0006 0.9940; 0.8334 0.4091 0.2457; 0.6649 0.6720 0.2452", "N": "0.9989 0.0024 0.1912; 0.1644 0.2429 0.1893; 0.9972 0.1644 0.4419; 0.1453 0.4086 0.4375; 0.9991 0.0038 0.6904; 0.1650 0.2460 0.6925; 0.9996 0.1663 0.9403; 0.1688 0.4114 0.9418; 0.0123 0.4872 0.1783; 0.1710 0.7706 0.1803; 0.9985 0.6637 0.4642; 0.1499 0.9131 0.4369; 0.0014 0.4981 0.7015; 0.1524 0.7606 0.6973; 0.0018 0.6649 0.9449; 0.1662 0.9214 0.9427; 0.3340 0.0054 0.1992; 0.5028 0.2450 0.1931; 0.3315 0.1832 0.4367; 0.5190 0.4101 0.4438; 0.3303 0.9981 0.6987; 0.4988 0.2319 0.6859; 0.3339 0.1665 0.9440; 0.4964 0.4162 0.9520; 0.3319 0.4825 0.2039; 0.5005 0.7693 0.1826; 0.3327 0.6839 0.4553; 0.5152 0.9141 0.4412; 0.3201 0.4916 0.6888; 0.5143 0.7572 0.6935; 0.3319 0.6615 0.9605; 0.4862 0.9129 0.9375; 0.6672 0.0032 0.2010; 0.8328 0.2328 0.1862; 0.6705 0.1644 0.4446; 0.8346 0.4152 0.4547; 0.6704 0.9997 0.6975; 0.8337 0.2504 0.6941; 0.6652 0.1804 0.9355; 0.8333 0.4166 0.9449; 0.6550 0.4949 0.1843; 0.8296 0.7690 0.1798; 0.6699 0.6661 0.4539; 0.8340 0.9148 0.4454; 0.6798 0.5070 0.6955; 0.8352 0.7524 0.6987; 0.6669 0.6678 0.9446; 0.8484 0.9136 0.9352"}}, "run_times": ["one phase's search with PET-MAD, and its r²SCAN+rVV10 relaxations in our DFT code (96 atoms): 133 s on 4 vCPUs (AMD EPYC).", "one phase's search with PET-MAD, and its r²SCAN+rVV10 relaxations in our DFT code (96 atoms): 118 s on 8 vCPUs (AMD EPYC).", "r²SCAN+rVV10 relaxations and responses to fields and strains, for 1 phase, in our DFT code (96 atoms): 482 s on 16 vCPUs (AMD EPYC).", "the phases relaxed again in r²SCAN, in our DFT code, with steps from PET-MAD (96 atoms): 39 s on 4 vCPUs (AMD EPYC).", "r²SCAN relaxations and responses to fields and strains, for 1 phase, in our DFT code (96 atoms): 386 s on 16 vCPUs (AMD EPYC).", "the phases relaxed again in PBEsol, in our DFT code, with steps from PET-MAD (96 atoms): 33 s on 4 vCPUs (AMD EPYC).", "PBEsol relaxations and responses to fields and strains, for 1 phase, in our DFT code (96 atoms): 282 s on 16 vCPUs (AMD EPYC).", "the phases relaxed again in LDA, in our DFT code, with steps from PET-MAD (96 atoms): 38 s on 4 vCPUs (AMD EPYC).", "LDA relaxations and responses to fields and strains, for 1 phase, in our DFT code (96 atoms): 172 s on 16 vCPUs (AMD EPYC).", "HSE06 relaxations and responses to fields and strains, for 1 phase, in our DFT code (96 atoms): 117 s on one H200."]}